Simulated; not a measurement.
{"title": "In(CH₃)₃(g) + NH₂* → NH(In(CH₃)₂)* + CH₄(g), at a surface Ga atom on GaN(10-10)", "sort": "exchange with a surface group", "process": "epitaxy on GaN from the vapour, or its doping, pretreatment or contamination", "equation": "In(CH₃)₃(g) + NH₂* → NH(In(CH₃)₂)* + CH₄(g)", "surface": "GaN(10-10): the unreconstructed m-plane. It is clean but for the reacting site. The site is two bonded surface atoms (Ga and N), of which the first bears NH₂ and the second H. The step takes place at the first of those two atoms. In the equation, * marks a group on the surface.", "molecules": ["trimethylindium"], "series": [{"series": "exchange with a surface group, as the reaction changes (crystal: GaN; face: (10-10); cover of the other sites: none; other atom's group: H; at a surface Ga atom)", "what_changes": "the reaction", "here": "In(CH₃)₃(g) + NH₂* → NH(In(CH₃)₂)* + CH₄(g)"}, {"series": "exchange with a surface group, as the crystal changes (reaction: In(CH₃)₃(g) + NH₂* → NH(In(CH₃)₂)* + CH₄(g); face: (10-10); cover of the other sites: none; other atom's group: H)", "what_changes": "the crystal", "here": "GaN, at a surface Ga atom"}], "method": {"slab": "The slab has 6 atomic layers, and was built at the bulk's r²SCAN+rVV10 lattice constants. Its lowest two layers are held, as is the underside's ending of H. The top's reconstruction and cover were chosen, and weren't tested against others. For this record DFT relaxed all but the 48 held atoms of the slab's 116 (Ga₄₈N₄₉H₁₉), in a periodic cell of 12.71 by 10.35 Å at 90° (1.32 nm²) that is 27.5 Å high.", "dft": "Plane-wave PAW DFT in our DFT code, with a cutoff of 510 eV (around which the plane waves fade out), a 2×2 mesh of k-points shifted from Γ by 0.5 and 0.5 of a step, Gaussian smearing of 0.02 eV and a dipole correction. Each gas is one molecule in a box, at the same cutoff. Structures were converged on r²SCAN+rVV10's own forces, to 0.03 eV/Å unless a doubt says otherwise, by our optimiser, in which a learned potential only chooses the next point. Each energy is then a single point with a search for lower electronic states, magnetic ones included. The values in HSE06-D3(BJ), rev-vdW-DF2, RPBE and ωB97M-V are such single points on r²SCAN+rVV10's structures, and not those methods' own minima or saddles. RPBE has no dispersion term, so can put a state that dispersion binds, as it does a large adsorbed molecule, far too high.", "search": "Paths were searched with the potential PET-MAD (PET-MAD-S 1.6, learned from r²SCAN without spin), with D3(BJ) added. From 2 choices of reacting atoms it relaxed 112 poses with the bonds half made, tried to climb from 19 of them to saddles, and drove the bonds from 10 other starts, and found 10 paths, repeats included. 4 of the lowest paths were then tried in DFT. The record gives one that runs downhill from the gas if there is one, and otherwise the lowest, preferring those without side reactions. Each saddle has a negative curvature in DFT, and was followed down on both sides. A lower path, or another reaction altogether, may exist. Any barrier between the gas and the path's start wasn't searched for in DFT.", "zero_point_terms": "They are harmonic, from the vibrations of 17 atoms at and around the reacting bonds, with all the others held. Each is for r²SCAN+rVV10's own states, and needn't suit a method whose value is between others.", "warnings": "The optimiser's points go through the program's interface for dynamics, which can warn of a trajectory's energy whenever the search jumps to an unrelated structure. A real change of electronic state at a given structure shows against its single point, and is then listed as a doubt."}, "known_errors": ["This sort of step hasn't been checked against measurements. Where 17 of our saddles' energies from the gas were set against experiments, mostly for small molecules on silicon and metals, r²SCAN+rVV10 was off by 0.38 eV on average (70% of their mean size), and too low in 16. On the same structures the error was 0.30 eV (55%) in rev-vdW-DF2, 0.28 eV (51%) in RPBE.", "In 94 random steps of this kind, a second search with two to four times the tries found a path more than 0.1 eV lower, or one with no barrier, in 6, where barriers averaged 1.0 eV. Six slower ones hadn't ended, and neither search can find a mechanism that wasn't among its routes.", "On our structures, mostly of non-metals, VASP's single points repeated 133 of r²SCAN+rVV10's barriers to 0.008 eV on average (1% of their mean size), and 159 reaction energies to 0.012 eV (1%). A finer k-mesh moved such values by under 0.01 eV on average (under 1%), and by 0.17 eV at most.", "Energies are electronic ones, extrapolated to no smearing, with no zero-point, thermal or entropy terms and no spin–orbit coupling. They hold for this slab and coverage, and the slab's size wasn't varied for this case."], "doubts": ["Some of these results are doubtful; see the notes after them."], "reacting_bonds": {"site_and_mechanism": "the two bonds swap partners", "bonds_to_form": ["In117–N114", "C118–H116"], "bonds_to_break": ["In117–C118", "N114–H116"]}, "outcome": "One saddle was found on the path.", "values": [{"quantity": "barrier, with further reactions", "definition": "The energy of the saddle less that of the path's start. It isn't that of the equation as written, since other bonds have changed too (in the path's start, Ga1–C126 formed, and In117–C126 parted).", "eV": {"r²SCAN+rVV10": 2.02, "HSE06-D3(BJ)": 2.05, "rev-vdW-DF2": 2.01, "RPBE": 2.16, "ωB97M-V": 2.2}, "agreement": "The slab's 4 methods with dispersion span 0.19 eV, or 9% of r²SCAN+rVV10's value.", "zero_point_term_to_add_eV": {"r²SCAN+rVV10": -0.19}}, {"quantity": "saddle's energy from the gas", "definition": "The energy of the saddle less that of the reactants apart. It's negative where the saddle lies below the gas's level.", "eV": {"r²SCAN+rVV10": 0.05, "HSE06-D3(BJ)": 0.01, "rev-vdW-DF2": 0.37, "RPBE": 1.42, "ωB97M-V": 0.27}, "agreement": "The slab's 4 methods with dispersion agree on the sign, and span 0.36 eV. RPBE, without dispersion, has the same sign as r²SCAN+rVV10.", "zero_point_term_to_add_eV": {"r²SCAN+rVV10": -0.1}}, {"quantity": "reverse barrier, with further reactions", "definition": "The energy of the saddle less that of the path's end. It isn't that of the equation as written, since other bonds have changed too (in the path's end, Ga1–C126 and N14–In117 formed, and In117–C126 parted).", "eV": {"r²SCAN+rVV10": 2.46, "HSE06-D3(BJ)": 2.51, "rev-vdW-DF2": 2.46, "RPBE": 2.65, "ωB97M-V": 2.68}, "agreement": "The slab's 4 methods with dispersion span 0.22 eV, or 9% of r²SCAN+rVV10's value.", "zero_point_term_to_add_eV": {"r²SCAN+rVV10": -0.12}}, {"quantity": "reaction energy, with further reactions", "definition": "The energy of the products apart less that of the reactants apart. It's negative where the step releases energy. The surface after was relaxed from this path's end, and may not be in its lowest form. It isn't that of the equation as written, since other bonds have changed too (in the surface after the step, Ga1–C126 and N14–In117 formed, and In117–C126 parted).", "eV": {"r²SCAN+rVV10": -2.3, "HSE06-D3(BJ)": -2.39, "rev-vdW-DF2": -2.02, "RPBE": -1.3, "ωB97M-V": -2.3}, "agreement": "The slab's 4 methods with dispersion agree on the sign, and span 0.37 eV, or 16% of r²SCAN+rVV10's value. RPBE, without dispersion, has the same sign as r²SCAN+rVV10.", "zero_point_term_to_add_eV": {"r²SCAN+rVV10": -0.01}}, {"quantity": "reaction energy to the lowest product found", "definition": "The same equation's energy, to the lowest product of a separate search over sites and conformers, which a learned potential proposed and DFT relaxed. No path to that product was calculated. This case's series take this value. In it N114 is bonded to H116, Ga2, Ga1 and In117; In117 is bonded to C126, C122, N114 and N13.", "eV": {"r²SCAN+rVV10": -1.81, "HSE06-D3(BJ)": -1.87, "rev-vdW-DF2": -1.6, "RPBE": -0.88, "ωB97M-V": -1.81}, "agreement": "The slab's 4 methods with dispersion agree on the sign, and span 0.27 eV, or 15% of r²SCAN+rVV10's value. RPBE, without dispersion, has the same sign as r²SCAN+rVV10."}, {"quantity": "reaction energy before anything leaves, with further reactions", "definition": "The energy of the path's end less that of the reactants apart. It isn't that of the equation as written, since other bonds have changed too (in the path's end, Ga1–C126 and N14–In117 formed, and In117–C126 parted).", "eV": {"r²SCAN+rVV10": -2.41, "HSE06-D3(BJ)": -2.5, "rev-vdW-DF2": -2.09, "RPBE": -1.23, "ωB97M-V": -2.41}, "agreement": "The slab's 4 methods with dispersion agree on the sign, and span 0.41 eV, or 17% of r²SCAN+rVV10's value. RPBE, without dispersion, has the same sign as r²SCAN+rVV10.", "zero_point_term_to_add_eV": {"r²SCAN+rVV10": 0.02}}, {"quantity": "desorption energy of what leaves, with further reactions", "definition": "The energy of the products apart less that of the path's end. It includes the surface's relaxation afterwards, and no barrier to it was searched for. It isn't that of the equation as written, since other bonds have changed too (in the surface after the step, Ga1–C126 and N14–In117 formed, and In117–C126 parted; in the path's end, Ga1–C126 and N14–In117 formed, and In117–C126 parted).", "eV": {"r²SCAN+rVV10": 0.11, "HSE06-D3(BJ)": 0.11, "rev-vdW-DF2": 0.08, "RPBE": -0.08, "ωB97M-V": 0.11}, "agreement": "The slab's 4 methods with dispersion agree on the sign, and span 0.03 eV, or 27% of r²SCAN+rVV10's value. RPBE, without dispersion, has the opposite sign to r²SCAN+rVV10.", "zero_point_term_to_add_eV": {"r²SCAN+rVV10": -0.03}}], "rate_constants": {"about": "log₁₀ of rates in s⁻¹ over one saddle at one site, by harmonic transition-state theory. Each takes its method's energies, and r²SCAN+rVV10's quantum vibrations of the atoms that the zero-point terms cover, with those under 50 cm⁻¹ raised to that. The spread is that of the methods with dispersion. It isn't the whole error, since tunnelling, other paths, anharmonic motion and the other atoms' entropy are left out. None is given where a barrier is too low for the theory, or from a molecule that the method binds by under 3kT. They haven't been checked against measurements, and aren't rates of growth or etching.", "tables": [{"of": "From the gas over the saddle. It's for a free site and an ideal gas at 1 Torr, and holds while adsorbed molecules mostly desorb again. None is given where they would mostly fill the site.", "rates": [{"celsius": 700, "log10_per_second": {"r²SCAN+rVV10": -0.4, "HSE06-D3(BJ)": -0.2, "rev-vdW-DF2": -2.0, "RPBE": -7.5, "ωB97M-V": -1.5}, "spread_in_decades": 1.8}, {"celsius": 900, "log10_per_second": {"r²SCAN+rVV10": -0.3, "HSE06-D3(BJ)": -0.1, "rev-vdW-DF2": -1.6, "RPBE": -6.2, "ωB97M-V": -1.2}, "spread_in_decades": 1.5}, {"celsius": 1100, "log10_per_second": {"r²SCAN+rVV10": -0.2, "HSE06-D3(BJ)": 0.0, "rev-vdW-DF2": -1.3, "RPBE": -5.2, "ωB97M-V": -1.0}, "spread_in_decades": 1.3}]}]}, "notes": ["The search met a form of the surface 0.08 eV below the one that it began from, and energies count from the lower. A state that doesn't share that form may be too high by about as much."], "states": {"about": "All of these are r²SCAN+rVV10's, unless a key names another method. An atom's number is its place in the cell, and a bonded neighbour is any atom within about 1.3 times the sum of the covalent radii, which at a saddle can be a mere contact. Energies count from the surface before the step, with any arriving gas far away. An imaginary wavenumber is from DFT's curvature along a direction that the optimiser's model gave, so its size is a lower limit. Stiff vibrations are the harmonic ones above 1300 cm⁻¹, of the atoms around the reacting bonds alone. A slab's gap and edges are those of the whole thin slab at its k-points, surface states and underside included, so they aren't the material's own. Those points omit Γ, so they can overstate even the slab's gap, and serve only to compare states. Where a molecule has no bound empty level, its LUMO is a state of its box. The dipole is the whole cell's, and is positive where its positive end is on top.", "in_order": [{"state": "the surface before the step", "is": "a minimum", "lengths_Å": {"N114–H116": 1.02}, "stiff_vibrations_per_cm": [1561, 3441, 3538], "bonded_neighbours_Å": {"N114": "H116 1.02, H115 1.02, Ga2 2.02, Ga3 2.15", "H116": "N114 1.02"}, "bader_charges_e": {"N114": -1.27, "H116": 0.37}, "gap_eV": {"r²SCAN+rVV10": 2.52, "HSE06-D3(BJ)": 3.35}, "band_edges_from_the_vacuum_eV": {"r²SCAN+rVV10": {"highest_filled": -5.25, "lowest_empty": -2.73}, "HSE06-D3(BJ)": {"highest_filled": -5.68, "lowest_empty": -2.33}}, "dipole_e_Å": 0.55}, {"state": "the arriving gas", "is": "a molecule of InC₃H₉", "lengths_Å": {"In117–C118": 2.17}, "bonded_neighbours_Å": {"In117": "C126 2.17, C122 2.17, C118 2.17", "C118": "H120 1.09, H121 1.09, H119 1.09, In117 2.17"}, "bader_charges_e": {"In117": 1.23, "C118": -0.38}, "homo_lumo_gap_eV": {"r²SCAN+rVV10": 4.76, "HSE06-D3(BJ)": 5.4}}, {"state": "the path's start", "is": "a minimum", "energy_eV": -1.97, "lengths_Å": {"In117–N114": 2.24, "C118–H116": 3.43, "In117–C118": 2.15, "N114–H116": 1.02}, "bonded_neighbours_Å": {"N114": "H116 1.02, H115 1.03, Ga2 1.98, In117 2.24", "H116": "N114 1.02", "In117": "C122 2.15, C118 2.15, C126 2.64, N114 2.24", "C118": "H121 1.09, H120 1.09, H119 1.09, In117 2.15"}, "bader_charges_e": {"N114": -1.31, "H116": 0.35, "In117": 1.34, "C118": -0.37, "sum over the atoms from the gas": 0.16}, "gap_eV": {"r²SCAN+rVV10": 2.29, "HSE06-D3(BJ)": 3.12}, "dipole_e_Å": 0.84, "other_bonds_since_the_reactants": "Ga1–C126 formed, and Ga3–N114 and In117–C126 parted"}, {"state": "the saddle", "is": "a saddle", "energy_eV": 0.05, "lengths_Å": {"In117–N114": 2.18, "C118–H116": 1.45, "In117–C118": 2.52, "N114–H116": 1.3}, "angles_deg": {"C118–In117–N114": 70, "H116–N114–In117": 68, "In117–C118–H116": 56, "N114–H116–C118": 164}, "imaginary_wavenumber_per_cm": 1437, "bonded_neighbours_Å": {"N114": "H115 1.02, H116 1.30, Ga2 1.89, In117 2.18", "H116": "N114 1.30, In117 2.09", "In117": "H116 2.09, C122 2.15, C126 2.23, C118 2.52, N114 2.18", "C118": "H119 1.09, H120 1.09, H121 1.10, In117 2.52"}, "bader_charges_e": {"N114": -1.39, "H116": 0.39, "In117": 1.42, "C118": -0.41}, "gap_eV": {"r²SCAN+rVV10": 2.21, "HSE06-D3(BJ)": 3.05}, "dipole_e_Å": 0.26, "other_bonds_since_the_reactants": "Ga1–C126 formed, and Ga3–N114 parted"}, {"state": "the path's end", "is": "a minimum", "energy_eV": -2.41, "lengths_Å": {"In117–N114": 2.01, "C118–H116": 1.09, "In117–C118": 3.71, "N114–H116": 3.1}, "bonded_neighbours_Å": {"N114": "H115 1.01, Ga2 1.88, In117 2.01", "H116": "C118 1.09", "In117": "N114 2.01, N14 2.18, C122 2.13", "C118": "H119 1.09, H120 1.09, H121 1.09, H116 1.09"}, "bader_charges_e": {"N114": -1.4, "H116": -0.01, "In117": 1.44, "C118": 0.0}, "gap_eV": {"r²SCAN+rVV10": 2.07, "HSE06-D3(BJ)": 2.89}, "dipole_e_Å": 0.62, "other_bonds_since_the_reactants": "Ga1–C126 and N14–In117 formed, and Ga3–N114 and In117–C126 parted"}, {"state": "the surface after the step", "is": "a minimum", "lengths_Å": {"In117–N114": 2.01}, "bonded_neighbours_Å": {"N114": "H115 1.01, Ga2 1.88, In117 2.01", "In117": "N114 2.01, N14 2.17, C122 2.13"}, "bader_charges_e": {"N114": -1.41, "In117": 1.43}, "gap_eV": {"r²SCAN+rVV10": 2.06, "HSE06-D3(BJ)": 2.89}, "band_edges_from_the_vacuum_eV": {"r²SCAN+rVV10": {"highest_filled": -4.81, "lowest_empty": -2.75}, "HSE06-D3(BJ)": {"highest_filled": -5.27, "lowest_empty": -2.38}}, "dipole_e_Å": 0.57, "other_bonds_since_the_reactants": "Ga1–C126 and N14–In117 formed, and Ga3–N114 and In117–C126 parted"}, {"state": "the leaving gas", "is": "a molecule of CH₄", "lengths_Å": {"C118–H116": 1.09}, "bonded_neighbours_Å": {"H116": "C118 1.09", "C118": "H119 1.09, H116 1.09, H120 1.09, H121 1.09"}, "bader_charges_e": {"H116": -0.01, "C118": 0.02}, "homo_lumo_gap_eV": {"r²SCAN+rVV10": 9.74, "HSE06-D3(BJ)": 10.18}}]}, "structures": {"about": "Positions in Å of the reacting groups and the atoms that hold them, with the vacuum along +z. The slab is periodic in its plane, so two bonded atoms may be printed a cell apart. The minima and saddles are r²SCAN+rVV10's.", "the path's start": "Ga1 1.57 2.66 13.98; Ga2 4.75 2.53 13.91; N14 4.77 -0.63 13.89; N114 5.01 1.75 15.71; H115 5.31 0.81 15.42; H116 5.82 2.20 16.12; In117 3.64 1.16 17.38; C118 3.77 2.75 18.83; H119 4.76 2.74 19.30; H120 3.63 3.71 18.33; H121 3.02 2.63 19.60; C122 3.51 -0.98 17.28; H123 3.04 -1.40 18.17; H124 2.92 -1.22 16.39; H125 4.51 -1.39 17.17; C126 1.64 1.97 15.86; H127 2.02 0.95 15.72; H128 0.69 1.93 16.40; H129 2.29 2.72 16.32", "the saddle": "Ga1 1.59 2.67 13.84; Ga2 4.80 2.53 13.98; N14 4.74 -0.64 13.90; N114 5.08 1.95 15.75; H115 6.03 1.58 15.82; H116 4.74 2.20 16.99; In117 3.70 0.45 16.54; C118 4.29 2.09 18.36; H119 5.26 2.20 18.86; H120 3.74 3.03 18.46; H121 3.73 1.36 18.97; C122 4.02 -1.59 17.14; H123 3.77 -1.75 18.19; H124 3.38 -2.23 16.53; H125 5.06 -1.83 16.97; C126 1.91 1.65 15.95; H127 1.68 0.98 15.10; H128 1.07 1.75 16.62; H129 2.44 2.60 15.84", "the path's end": "Ga1 1.59 2.64 14.08; Ga2 4.76 2.55 13.96; N14 4.76 -0.66 13.89; N114 5.02 1.90 15.70; H115 4.75 2.51 16.47; H116 4.75 1.59 18.78; In117 4.48 -0.02 15.96; C118 3.76 1.57 19.24; H119 3.78 0.92 20.11; H120 3.49 2.58 19.54; H121 3.02 1.20 18.53; C122 4.03 -1.64 17.26; H123 4.20 -1.38 18.30; H124 2.98 -1.90 17.12; H125 4.65 -2.50 17.00; C126 1.48 1.97 15.93; H127 1.66 0.89 16.00; H128 0.47 2.15 16.32; H129 2.17 2.51 16.58"}, "notes_on_the_results": {"doubts": ["As relaxed, the surface differs from the surface as it was built and described: it has gained 1 Ga–N bond.", "Off the path, the search met a minimum at -2.00 eV in r²SCAN+rVV10, in which bonds have already changed (Ga1–C122 formed, and In117–C122 parted). So there may be an easier way, and no value counts from it.", "By the path's start, Ga1–C126 formed, and In117–C126 parted too. The equation doesn't show that, and the energies include it.", "By the path's end, N14–In117 formed too. The equation doesn't show that, and the energies include it.", "Another proposed path, which might be lower, came to nothing in DFT. It reacted in another way first."]}, "run_times": ["relaxations with the learned potential PET-MAD and D3(BJ) (116 atoms): 81 s on 8 vCPUs (AMD EPYC).", "search for the step's paths with the learned potential PET-MAD and D3(BJ) (129 atoms): 2,118 s on 16 vCPUs (Intel Xeon).", "r²SCAN+rVV10 relaxation in our DFT code, with the learned potential PET-MAD choosing the steps, 9 runs (116 to 129 atoms): 61 to 1,027 s each on 16 vCPUs (AMD EPYC, AMD EPYC 9755, Intel Xeon).", "r²SCAN+rVV10 single point in our DFT code, with a search for lower electronic states, 12 runs (116 to 129 atoms): 109 to 358 s each on 16 vCPUs (AMD EPYC, Intel Xeon).", "r²SCAN+rVV10 relaxation of a molecule in our DFT code, with the learned potential PET-MAD choosing the steps, 2 runs (5 to 13 atoms): 17 to 38 s each on 8 vCPUs (AMD EPYC, Intel Xeon).", "r²SCAN+rVV10 single point of a molecule in our DFT code, with a search for lower electronic states, 2 runs (5 to 13 atoms): 26 to 42 s each on 8 vCPUs (AMD EPYC, Intel Xeon).", "r²SCAN+rVV10 search for saddles and their ends in our DFT code, with the learned potential PET-MAD choosing the steps (129 atoms): 10,629 s on 16 vCPUs (Intel Xeon).", "search for the lowest product with the learned potential PET-MAD and D3(BJ) (129 atoms): 462 s on 16 vCPUs (AMD EPYC).", "rev-vdW-DF2 single point in our DFT code, with a search for lower electronic states, 3 runs (116 to 129 atoms): 81 to 240 s each on 16 vCPUs (AMD EPYC, Intel Xeon).", "RPBE single point in our DFT code, with a search for lower electronic states, 3 runs (116 to 129 atoms): 71 to 155 s each on 16 vCPUs (AMD EPYC, Intel Xeon).", "HSE06-D3(BJ) single point in our DFT code, with a search for lower electronic states, 3 runs (116 to 129 atoms): 25 to 46 s each on one H100.", "ωB97M-V single point in our DFT code, with a search for lower electronic states, 3 runs (116 to 129 atoms): 68 to 76 s each on one H100.", "rev-vdW-DF2 single point of a molecule in our DFT code, with a search for lower electronic states, 2 runs (5 to 13 atoms): 16 to 21 s each on 8 vCPUs (AMD EPYC, Intel Xeon).", "RPBE single point of a molecule in our DFT code, with a search for lower electronic states, 2 runs (5 to 13 atoms): 9 to 12 s each on 8 vCPUs (AMD EPYC, Intel Xeon).", "HSE06-D3(BJ) single point of a molecule in our DFT code, with a search for lower electronic states, 2 runs (5 to 13 atoms): 18 to 28 s each on 8 vCPUs (AMD EPYC, Intel Xeon).", "ωB97M-V single point of a molecule in our DFT code, with a search for lower electronic states, 2 runs (5 to 13 atoms): 50 to 71 s each on 8 vCPUs (AMD EPYC, Intel Xeon).", "rev-vdW-DF2 single points on 4 structures in our DFT code, with a search for lower electronic states (129 atoms): 767 s on 16 vCPUs (Intel Xeon).", "RPBE single points on 4 structures in our DFT code, with a search for lower electronic states (129 atoms): 918 s on 16 vCPUs (Intel Xeon).", "HSE06-D3(BJ) single points on 4 structures in our DFT code, with a search for lower electronic states (129 atoms): 6,412 s on 16 vCPUs (Intel Xeon).", "a run of our DFT code that needed more memory (124 atoms): 2,223 s on 16 vCPUs (AMD EPYC).", "ωB97M-V single points on 4 structures in our DFT code, with a search for lower electronic states (129 atoms): 10,298 s on 32 vCPUs (Intel Xeon).", "r²SCAN+rVV10 force constants by finite differences in our DFT code, 6 runs (116 to 129 atoms): 408 to 4,495 s each on 16 vCPUs (AMD EPYC, Intel Xeon).", "r²SCAN+rVV10 force constants by finite differences in our DFT code, 2 runs (5 to 13 atoms): 85 to 400 s each on 8 vCPUs (AMD EPYC, Intel Xeon)."]}